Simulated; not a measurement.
{"formula": "GeSiSe3", "space_group": "C2/m", "property": "quasiparticle band gap", "method": {"name": "G₀W₀ from r²SCAN, without phonons or spin–orbit coupling, but for the values that name the coupling", "program": "dft", "known_error": "In our tests on 44 semiconductors without heavy atoms, none an oxide, G₀W₀ from r²SCAN missed the measured band gap by 0.15 eV on average, and was more often too wide."}, "notes": ["Those differ slightly, which adds to the error of any difference between the runs, and can by itself fail a check.", "For the gap with spin–orbit coupling, each band edge is moved as the coupling moves it in r²SCAN.", "The DFT code gives the quasiparticle levels, and our own scripts extrapolate them in plane waves and k-points and interpolate them onto a denser mesh of k-points.", "Coordinates of k are in the reciprocal axes of the conventional cell."], "caution": "Some of these results are doubtful; see the notes after them.", "values": {"band_gap_eV": 1.92, "gap_type": "indirect, but nearly direct", "valence_top_at": "zone-boundary point k = (1, 0, 0)", "conduction_bottom_at": "zone-boundary point k = (1, 0, −0.5)", "least_direct_gap_eV": 1.94, "least_direct_gap_at": "zone-boundary point k = (1, 0, −0.5)", "numerical_error_eV": 0.07, "quasiparticle_weight_at_valence_top": 0.77, "quasiparticle_weight_at_conduction_bottom": 0.79, "gap_between_the_same_states_in_r²SCAN_eV": 1.09, "gap_between_the_same_states_with_bare_exchange_eV": 7.0, "band_gap_with_spin_orbit_eV": 1.92, "least_direct_gap_with_spin_orbit_eV": 1.94}, "structure": {"cell": {"a": 11.943, "b": 3.627, "c": 11.646, "beta": 91.08}, "sites": [["Ge", "4i", 0.101, 0, 0.1245], ["Si", "4i", 0.3911, 0, 0.296], ["Se", "4i", 0.1478, 0, 0.5868], ["Se", "4i", 0.312, 0, 0.1205], ["Se", "4i", 0.4155, 0, 0.7193]], "relaxed_in": "r²SCAN+rVV10", "starting_structure": "a calculated one from the Alexandria database"}, "ground_state": {"method": "r²SCAN+rVV10", "program": "dft", "energy_above_hull_meV_per_atom": 63, "band_gap_eV": 1.06, "magnetic_order": "none"}, "notes_on_the_results": {"notes": ["G₀W₀ starts from r²SCAN without rVV10, whose gap on this structure is 1.09 eV.", "At their nearest, the two edges' k-points lie 0.27 Å⁻¹ apart.", "Other k-points, in another valley or along a flat band, lie so near an edge in energy that whether the gap is direct is too close to tell. Taken at face value, the valence band is 0.03 eV lower at the zone-boundary point k = (1, 0, −0.5) than at the zone-boundary point k = (1, 0, 0).", "On 60 k-points, with the screening and the empty bands cut off at 100 eV, G₀W₀'s gap is an unconverged 1.73 eV. Extrapolating the mesh, from 25 and 60 points, changes that by −0.01 eV. Extrapolating the basis, by runs with harder PAW files and cutoffs of up to 260 eV on a coarser mesh, and by a remainder that is fitted to higher cutoffs in small cells, changes it by +0.19 eV. An edge lies between the mesh's points, where the correction is interpolated. The numerical error is about ±0.07 eV, mostly from the basis.", "Spin–orbit coupling changes r²SCAN's gap by under 0.02 eV."]}, "run_times": {"this_property": ["G₀W₀@r²SCAN quasiparticle energies with their ground state (10 atoms, 25 k-points, 639 bands, 100 eV screening cutoff): 25 s on 16 vCPUs (AMD EPYC).", "G₀W₀@r²SCAN quasiparticle energies with their ground state (10 atoms, 60 k-points, 639 bands, 100 eV screening cutoff): 20 s on 60 vCPUs (AMD EPYC).", "G₀W₀@r²SCAN quasiparticle energies with their ground state (10 atoms, 3 k-points, 639 bands, 100 eV screening cutoff): 9 s on 4 vCPUs (AMD EPYC).", "G₀W₀@r²SCAN quasiparticle energies with their ground state, 2 runs (10 atoms, 3 k-points): 64 s (682 bands, 105 eV screening cutoff) and 7.7 min (1,280 bands, 165 eV screening cutoff) on 4 vCPUs.", "G₀W₀@r²SCAN quasiparticle energies with their ground state (10 atoms, 3 k-points, 2,467 bands, 260 eV screening cutoff): 3.4 min on 16 vCPUs (AMD EPYC).", "r²SCAN+rVV10 single point with band energies (10 atoms, 48 k-points, bands at 16 k-points): 8 s on 4 vCPUs (Intel Xeon 6975P-C).", "r²SCAN single point, 2 runs (10 atoms): 9 s (48 k-points) and 18 s (160 k-points) on 4 vCPUs (Intel Xeon 6975P-C).", "r²SCAN single point with band energies, 3 runs (10 atoms, 48 k-points): from 9 s (bands at 10 k-points) to 17 s (bands at 31 k-points) on 4 vCPUs (Intel Xeon), summing to 42 s.", "r²SCAN+SOC single point with band energies (10 atoms, 48 k-points, with a search for the band edges over many further k-points): 3 s on one H100 GPU.", "Together these used 2.0 vCPU-hours and 3 s of an H100."]}}